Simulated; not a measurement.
{"formula": "KPrS2", "space_group": "R-3m", "property": "dielectric response", "method": {"name": "r²SCAN perturbation theory for the field, and r²SCAN+rVV10 finite displacements for the vibrations, at 0 K", "program": "our DFT code", "known_error": "In our tests against measurements, in r²SCAN, electronic permittivities of main-group and closed-shell compounds were typically 4% too high (65 crystals), and static ones under 20 were 4% off (85, mostly measured at room temperature), but no tested crystal had 4f in the core without being an oxide."}, "notes": ["The indices and the reflectance, at normal incidence, hold well below the gap and above the vibrations, and the polarisability is by Clausius and Mossotti's relation. A single permittivity is a mean over directions, and the single index and the reflectance follow from the mean electronic permittivity. The principal indices are listed lowest first, and the birefringence is their spread.", "Tensors have x along a and y in the plane of a and b, and a Born tensor is that of the atom at its site's listed position, with a row for each direction of the field.", "The listed frequencies are harmonic, at Γ and transverse, with each degenerate set given once. Stability away from Γ wasn't calculated.", "The remaining notes are on the crystal's structure and ground state.", "Pr is calculated as trivalent, with its 4f electrons held in the core, so their moment and levels are left out. Its PAW file is pslibrary's, regenerated with an added f projector that was set by agreement with VASP.", "The gap in r²SCAN+rVV10 is usually too narrow, but the 4f levels that are left out, above all Pr's and Tb's, can really lie inside a wide gap, and make the real one narrower still."], "caution": "The crystal's structure or ground state is in some doubt; see the notes after the results.", "structure": {"cell": {"a": 4.206, "c": 21.872}, "sites": [["K", "3a", 0, 0, 0], ["Pr", "3b", 0, 0, 0.5], ["S", "6c", 0, 0, 0.2375]], "relaxed_in": "r²SCAN+rVV10", "starting_structure": "a measured one from the Crystallography Open Database"}, "values": {"static_permittivity": 12.1, "electronic_permittivity": 4.58, "ionic_permittivity": 7.53, "refractive_index": 2.14, "principal_refractive_indices": [1.944, 2.233, 2.233], "birefringence": 0.288, "reflectance_below_the_gap": 0.132, "electronic_polarisability_Å3_per_formula_unit": 14.5, "static_permittivity_tensor": [[14.6, 0, 0], [0, 14.6, 0], [0, 0, 7.25]], "electronic_permittivity_tensor": [[4.98, 0, 0], [0, 4.98, 0], [0, 0, 3.78]], "born_charges_e": [{"site": "K", "mean": 1.22, "tensor": [[1.01, 0, 0], [0, 1.01, 0], [0, 0, 1.63]]}, {"site": "Pr", "mean": 3.68, "tensor": [[4.49, 0, 0], [0, 4.49, 0], [0, 0, 2.06]]}, {"site": "S", "mean": -2.45, "tensor": [[-2.75, 0, 0], [0, -2.75, 0], [0, 0, -1.85]]}], "infrared_active_frequencies_cm-1": [102, 162, 174, 229], "permittivity_that_each_adds": [0.25, 0.57, 6.13, 0.58], "other_optical_frequencies_cm-1": [209, 259], "highest_polar_longitudinal_frequency_cm-1": 295}, "ground_state": {"method": "r²SCAN+rVV10", "program": "our DFT code", "energy_above_hull_meV_per_atom": 0, "magnetic_order_without_4f_moments": "none"}, "notes_on_the_results": {"notes": ["Of the 7.53 that the ions add to the mean permittivity, 6.13 comes from the vibration at 174 cm⁻¹ (kinetic energy 73% S and 17% Pr). The lowest vibration that adds 0.1 or more is at 102 cm⁻¹ (75% K and 25% Pr), and adds 0.25. The polar vibrations' mean frequency, weighted by what each adds and taken over inverse squares, is 171 cm⁻¹.", "The lowest optical vibration's kinetic energy is 75% K and 25% Pr, and the highest one's 100% S.", "The structure's symmetry forbids piezoelectricity.", "The remaining notes are on the crystal's structure and ground state.", "Learned potentials relaxed some other structures of this formula and put them higher, and DFT didn't calculate them, so one may still be lower."]}, "run_times": {"this_property": ["Our DFT code, r²SCAN+rVV10 finite-difference Γ-point phonons with their ground state (4 atoms, 196 k-points): 67 s on 16 vCPUs (Intel Xeon).", "Our DFT code, r²SCAN DFPT permittivity and Born charges with their ground state (4 atoms, 196 k-points, 256-point k-mesh for the field's response in a reduced basis, 672-point k-mesh for the sum of the electric susceptibility): 2.2 min on 4 vCPUs (AMD EPYC).", "Together these used 27 vCPU-minutes."]}}